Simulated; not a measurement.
{"formula": "V2AlC", "space_group": "P6_3/mmc", "property": "the optical frequencies, with the atoms that move in each", "method": {"name": "lattice dynamics at Γ, starting from the crystal as relaxed in optB86b-vdW", "program": "VASP 6.6.1", "run_in": "optB86b-vdW", "as_run": ["VASP calculated the vibrations at Γ from displacements in optB86b-vdW, for the relaxed crystal."], "in_general": "The harmonic frequencies at the zone centre of the primitive cell are calculated in the ground state's own method and magnetic order, for a metal or an insulator. They leave out the longitudinal shift, anharmonicity and the rest of the zone, so they can't show that a crystal is stable. Against 15 or more crystals' measurements, r²SCAN's and HSE06's highest frequency was typically 2 or 3% off, more if soft. Our DFT code gives the force constants, or VASP the forces on displaced atoms, from which our own scripts take them. The scripts impose the crystal's symmetry and the acoustic sum rule, and find the modes."}, "notes": ["VASP calculated the vibrations at Γ from displacements in optB86b-vdW, for the relaxed crystal."], "structure": {"cell": {"a": 2.893, "c": 13.076}, "sites": [["V", "4f", "1/3", "2/3", 0.5856], ["Al", "2c", "1/3", "2/3", 0.25], ["C", "2a", 0, 0, 0]], "relaxed_in": "optB86b-vdW", "starting_structure": "a calculated one from the Materials Project"}, "values": {"lowest_optical_vibration_at_Γ_in_cm⁻¹": 109, "highest_vibration_at_Γ_without_the_longitudinal_shift_in_cm⁻¹": 706}, "notes_on_the_results": {"notes": ["Optical vibrations at Γ in cm⁻¹, each with the element that has the largest share of its kinetic energy: 109 (×2, 90% V), 160 (×2, 89% Al), 164 (90% V), 193 (×2, 81% Al), 261 (×2, 100% V), 261 (×2, 89% V), 262 (65% Al), 353 (81% Al), 362 (100% V), 392 (65% V), 671 (90% C), 672 (90% C), 705 (×2, 90% C), 706 (×2, 90% C).", "Each element's frequency in cm⁻¹, if one of its atoms moved in every primitive cell, all in step, with the other atoms held, as a root mean square over sites and directions: V 273, Al 231 and C 659. That leaves out the forces between an atom and its own copies, the nearest 2.9 Å away, so an atom that moved alone could be far faster. The root mean square of all the frequencies at Γ, with the three acoustic ones as zero, is 399 cm⁻¹."]}, "run_times": {"this_calculation": ["VASP, optB86b-vdW forces in one displaced cell for Γ phonons, 5 runs (8 atoms, 1,156 k-points): 3.2 to 7.6 min each on 16 vCPUs (AMD EPYC), summing to 27 min."]}}